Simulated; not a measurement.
{"step": "Co(tmeda)(CH3)Cl* → Co(tmeda)Cl* + CH3*", "abbreviations": {"tmeda": "tetramethylethylenediamine, C6H16N2"}, "face": "Co(0001)", "about": "Part of a network of reactions for the thermal atomic layer deposition of Co on itself. The slab was cut from the crystal at rev-vdW-DF2's lattice (a = 2.478, c = 4.003 Å), and is 6.0 Å thick, with its lowest 50% of atoms held. It's a magnet in rev-vdW-DF2, with up to 1.7 μB on an atom, and the learned potentials that proposed its structures take no spin. In rev-vdW-DF2's tests of this slab with Cl, CO and an adatom, a finer k-mesh than the energies' moved an energy of adsorption by up to 0.02 eV (1.2%), a wider cell (where the site was the same) by 0.01 eV (0.7%), and more held layers by 0.02 eV (0.9%), where the percentages are of those energies' mean size. r²SCAN+rVV10 makes the clean slab a stronger magnet than rev-vdW-DF2 does (1.80 μB an atom against 1.67), and can stand apart on it: counted from CH₄ and H₂, it puts a C atom 0.67 eV higher, against at most 0.13 on the pure metals without spin.", "method": "Plane-wave PAW DFT in our DFT code. rev-vdW-DF2 made the structures and vibrations, from starts that learned potentials proposed, and r²SCAN+rVV10, optB88-vdW and RPBE are single points on those structures. optB88-vdW is close kin to rev-vdW-DF2, so their agreement shows little, and RPBE has no dispersion, so it binds large fragments too weakly. A star marks what is adsorbed. Each fragment is alone in its cell on a clean face, where a film that grows is crowded and rough. Energies are electronic, with no zero-point energy unless they say so. The slab is Co100, with its lowest 50 atoms held, in a cell of 1.33 nm² by 25 Å, with a dipole correction. Its k-mesh is 2×2 shifted for structures and 2×2 shifted for energies, which are extrapolated from a Gaussian smearing of 0.2 eV. Each energy had a search for lower electronic states. rev-vdW-DF2's also tested for a magnet, and the other methods have spin only where it found one. Wavenumbers are with the slab held still, so by the reduced mass the stretch of a bond to one of its atoms is too low, by up to about half where that atom is much the lighter. Reactants and products are each at their lowest found, and apart, from runs that aren't among those timed here. Atoms count as bonded within 1.22 times the sum of their covalent radii plus 0.1 Å, and hollows of different stacking aren't told apart.", "search": "The learned potential PET-MAD began 18 scans and 40 guesses with the bonds half made, and refined the lowest, which it also tried at 24 other places. Another learned potential climbed from 32 copies of the lowest tops. A second search began from a low pose of Co(tmeda)(CH3)Cl* that DFT had relaxed. DFT tried 5 of the lowest paths, and a lower one may exist. Moves between sites and conformers are taken to be faster than the step. One calculator jumped between all these structures, which is the likely cause of any warning on its trajectory's energy.", "known_errors": ["Against 15 barriers of small molecules on Ru, Rh, Ir and NiAl, derived from measurements (three are those of functionals that match molecular beams, one of them RPBE), the mean absolute error was 0.41 eV (46% of the mean size) in rev-vdW-DF2, 0.50 (55%) in r²SCAN+rVV10, 0.35 (39%) in optB88-vdW and 0.16 (18%) in RPBE. On average rev-vdW-DF2 put the 7 from the gas 0.56 eV (77%) too low, the 5 splittings on the surface 0.29 eV (31%) too low and the 3 recombinations 0.28 eV (22%) too high. In rev-vdW-DF2, 29 differences between them of over 0.2 eV (0.87 on average) were 58% off, and 86% had the right sign. So rev-vdW-DF2 missed our pass mark (0.2 eV and 25%, with differences under 50% off and 85% right in sign). RPBE met it. Trends between faces are barely tested. No measured case had a halogen, a precursor or a large ligand, or was on Mo or a silicide.", "In all 26 whole reactions that were checked against tabulated enthalpies (of metal halides, carbonyls and RuO₄), all four methods put the way from the gaseous precursor to the film too far uphill, by a mean 1.6 to 1.9 eV a molecule (47% to 57% of the mean size). Their spread doesn't show this error, and how it's shared among the steps is unknown.", "A random 162 steps were searched again on PET-MAD alone, about three times as hard and from another seed. In rev-vdW-DF2 its top was over 0.1 eV lower (about 14% of a typical barrier) in 24, and that much higher in 11. Only 10 of the lower ones were converged saddles that lead to the products, and those were at most 0.5 eV lower.", "As a test of the program alone, VASP made r²SCAN+rVV10 single points on the same structures for 1099 steps of smaller fragments without spin. Its barriers differed from our DFT code's by a mean 0.004 eV (0.6% of their mean size), and by at most 0.03."], "outcome": "On the lowest proposed path DFT couldn't converge this step's saddle, so the barrier is only an estimate, which may be too high or too low. The top is no stationary point: DFT relaxed it with its reacting coordinates held where PET-MAD's path was highest, and with springs on any other bond within the adsorbate that was about to part. Its distances from the slab were held too, as a first relaxation slid away from that point or was otherwise unsound. ", "reaction_energy_eV": {"rev-vdW-DF2": -0.68, "r²SCAN+rVV10": -0.61, "optB88-vdW": -0.62, "RPBE": -0.8, "range": "0.19 eV, 28% of their mean size (0.07 eV without RPBE)", "signs": "agree"}, "in_rev-vdW-DF2": {"apart": {"Co(tmeda)(CH3)Cl*": "Co to 3 Co; C to 1 Co; Cl to 3 Co", "Co(tmeda)Cl*": "Co to 3 Co; Cl to 1 Co", "CH3*": "C to 3 Co"}, "at_the_top": {"bonds_to_the_slab_Å": {"Co1–Co(s)": [2.1, 2.3, 2.58], "C2–Co(s)": [2.01, 2.24], "N10–Co(s)": [2.11], "Cl30–Co(s)": [2.29, 2.46]}, "own_bonds_Å": {"C6–N10": 1.48, "N10–C11": 1.48, "N10–C15": 1.5, "C15–C18": 1.52, "Co1–N21": 2.11, "C18–N21": 1.49, "N21–C22": 1.47, "N21–C26": 1.49, "Co1–Cl30": 2.52}, "bader_charge_e": -0.49, "bader_charges_e": {"Co1": 0.43, "C2": -0.4, "C6": 0.28, "N10": -0.91, "C11": 0.28, "C15": 0.28, "C18": 0.27, "N21": -0.94, "C22": 0.3, "C26": 0.27, "Cl30": -0.57}, "work_function_eV": {"clean": 5.22, "with_it": 3.38}, "d_band_centre_of_the_bonded_atoms_when_clean_eV": -1.39, "moment_of_the_cell_μB": {"clean": 165.6, "with_it": 166.5}, "largest_move_of_a_slab_atom_Å": 0.25, "wavenumbers_cm-1": "17 33 57 70 78 90 113 135 142 161 174 183 206 209 215 228 265 274 291 301 307 335 342 350 367 370 441 448 474 499 524 551 679 770 804 850 948 952 991 1011 1036 1051 1074 1090 1117 1122 1162 1170 1203 1210 1218 1248 1268 1285 1335 1362 1365 1377 1392 1399 1407 1409 1419 1419 1421 1431 1433 1434 1440 1453 1457 2562 2614 2745 2847 2852 2859 2872 2877 2880 2897 2911 2941 2951 2969 2991 2994 3009 3025 3035"}}, "notes": ["Whatever has over nine atoms other than H is in a wider cell than the rest. Each energy is taken against its own cell's clean slab."], "doubts": ["Some of these results are doubtful; see the notes after them."], "notes_on_the_results": {"doubts": ["Co(tmeda)Cl* has a pose 0.29 eV lower in rev-vdW-DF2 that counts as broken, though its Co–Cl distance is only 2.90 Å, so its energy depends on where a bond is taken to end."]}, "run_times": ["a search for a fragment's poses with the learned potential PET-MAD (130 atoms): 1,672 s on 16 vCPUs (Intel Xeon).", "a search for a step's saddles with the learned potential PET-MAD, 2 runs (130 atoms): 4,912 to 5,034 s each on 16 vCPUs (AMD EPYC, Intel Xeon).", "rev-vdW-DF2 search for a saddle and its ends in our DFT code, with the learned potential PET-MAD choosing the steps, 3 runs (130 atoms): 11,978 to 30,475 s each on 16 vCPUs (AMD EPYC, Intel Xeon).", "rev-vdW-DF2 relaxation of a slab in our DFT code (100 atoms): 225 s on 16 vCPUs (AMD EPYC).", "rev-vdW-DF2 single point on a slab in our DFT code, with a search for lower electronic states, 3 runs (100 to 130 atoms): 474 to 685 s each on 16 vCPUs (Intel Xeon).", "r²SCAN+rVV10 single point on a slab in our DFT code, with a search for lower electronic states, 2 runs (100 to 130 atoms): 836 to 1,832 s each on 16 vCPUs (Intel Xeon).", "optB88-vdW single point on a slab in our DFT code, with a search for lower electronic states, 2 runs (100 to 130 atoms): 289 to 543 s each on 16 vCPUs (AMD EPYC, Intel Xeon).", "RPBE single point on a slab in our DFT code, with a search for lower electronic states, 2 runs (100 to 130 atoms): 297 to 514 s each on 16 vCPUs (AMD EPYC, Intel Xeon).", "searches for saddles and their ends with a learned potential, and not DFT (130 atoms): 41 s on one shared H100.", "rev-vdW-DF2 relaxation of a held top in our DFT code, with the learned potential PET-MAD choosing the steps, 3 runs (130 atoms): 319 to 595 s each on 16 vCPUs (AMD EPYC, Intel Xeon).", "rev-vdW-DF2 force constants of an adsorbate by finite differences in our DFT code, 5 runs (130 atoms): 2,716 to 7,269 s each on 16 vCPUs (Intel Xeon)."]}